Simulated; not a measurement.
{"formula": "TiO", "space_group": "C2/m", "property": "relaxed structure and formation energy", "method": {"name": "r²SCAN+U (U = 1.4 eV on Ti)", "program": "dft", "known_error": "On oxides and halides with a U in our tests, it missed measured formation enthalpies by 0.03 eV per atom and volumes by 1% on average. Its competing phases and elements may have used any of our builds. Put on one zero, their energies agreed within 0.13 meV per atom in nine of ten, but about one magnetic run in fifty ended in another state."}, "notes": ["The hull is built from a list of measured and predicted phases of these elements, in the same method. Most of those were relaxed by a learned potential and then loosely by DFT, which in a few left the potential's cell as it was.", "The energies of the metals with a U, and of O₂, F₂ and Cl₂, each have a shift that is fitted to measured formation enthalpies.", "A label such as Ti1 counts that element's sites, in the structure's order.", "The formation energy is relative to Ti's fitted energy and O₂'s fitted energy.", "A real form can lie above another if it is made at high pressure or temperature. DFT can also misrank two forms, as r²SCAN puts rutile above anatase, and hcp Co above bcc.", "Its gap is called direct or indirect in the zone of the magnetic cell, which is twice as large as the crystal's primitive cell and folds its bands.", "In our tests on six oxides and oxyhalides of Ti or V with one d electron, the gap in r²SCAN with a U was 0.1 to 0.7 eV too narrow in three, but about 0.8 too wide in the three whose measured gaps are only 0.1 to 0.2 eV.", "r²SCAN+U can choose the wrong magnetic order, or give one to a crystal that really has none.", "A U can give moments to a compound with one d electron that really has none, as it does the metal SrVO₃, and VO₂, whose ions really pair."], "caution": "Some of these results are doubtful; see the notes after them.", "structure": {"cell": {"a": 9.487, "b": 4.188, "c": 5.884, "beta": 107.88}, "sites": [["Ti", "2a", 0, 0, 0], ["Ti", "4i", 0.3375, 0, 0.6697], ["Ti", "4i", 0.3565, 0, 0.1693], ["O", "2d", 0, 0.5, 0.5], ["O", "4i", 0.1753, 0, 0.3234], ["O", "4i", 0.1778, 0, 0.8497]], "relaxed_in": "r²SCAN+U (U = 1.4 eV on Ti)", "before_relaxation": {"source": "a measured one from the Crystallography Open Database", "space_group": "C2/m", "cell": {"a": 9.34, "b": 4.142, "c": 5.855, "beta": 107.53}, "sites": [["Ti", "2a", 0, 0, 0], ["Ti", "4i", 0.336, 0, 0.664], ["Ti", "4i", 0.34, 0, 0.1666], ["O", "2d", 0, 0.5, 0.5], ["O", "4i", 0.165, 0, 0.319], ["O", "4i", 0.181, 0, 0.824]]}}, "values": {"formation_energy_eV_per_atom": -2.602, "energy_above_hull_meV_per_atom": 19, "band_gap_eV": 0.08, "gap_is_direct": false, "least_direct_gap_eV": 0.45, "density_g_per_cm3": 4.77, "volume_Å3_per_atom": 11.12, "magnetic_order": "antiferromagnetic", "kind_of_order_is_decided_in_this_method": true, "net_moment_μB_per_formula_unit": 0.0, "dimensions_of_bonding": 3, "is_polar": false, "nearest_neighbours_Å": {"Ti–O": 2.0}, "neighbours": {"Ti1": "4 O (2 at 2.11 and 2 at 2.13 Å) and 8 Ti (4 at 2.84 and 4 at 2.95 Å)", "Ti2": "5 O (1 at 2.08, 3 at 2.10 and 1 at 2.14 Å) and 7 Ti at 2.76 to 3.02 Å", "Ti3": "5 O at 2.00 to 2.18 Å and 4 Ti (1 at 2.76, 2 at 2.84 and 1 at 2.89 Å) [TiO₅ square pyramid]", "O1": "4 Ti (2 at 2.00 and 2 at 2.08 Å)", "O2": "5 Ti at 2.10 to 2.18 Å", "O3": "5 Ti at 2.10 to 2.13 Å"}, "lowest_mixture_of_other_formulas": [{"formula": "Ti2O3", "space_group": "Immm", "share_of_atoms": 0.833, "formation_energy_eV_per_atom": -3.146, "structure_is_from": "OQMD"}, {"formula": "Ti", "share_of_atoms": 0.167}], "energy_above_that_mixture_meV_per_atom": 19}, "measured": ["Measured at an unlisted temperature: a = 9.340 Å, b = 4.142 Å, c = 5.855 Å and β = 107.53° (Watanabé et al., Acta Crystallographica, 1967; COD 1100042). The relaxed volume is 3.0% larger. In the measured cell, the relaxed fractional coordinates put every atom within 0.17 Å of its measured place.", "The measured enthalpy of formation is −2.812 eV per atom, at room temperature, taken here to be of the form with space group C2/m (quoted by Friedrich et al., arXiv:1811.08952, 2018).", "A measured enthalpy of formation is usually for about 298 K, and from the elements in their standard states. It includes zero-point motion and the heat that the compound and its elements take up from 0 K, which a calculated formation energy leaves out.", "Measured: density 4.93 g/cm³ (α, monoclinic, theoretical density).", "Measured: formation enthalpy -542.6 kJ/mol (298 K, Kubaschewski thermochemical tables).", "Measured: formation enthalpy -542.66 kJ/mol (alpha).", "Measured: volume 10.80 Å³/atom (diffraction)."], "notes_on_the_results": {"notes": ["A learned potential took the first steps in at least one of the crystal's relaxations, and DFT finished the one that gave this structure. No distortion of lower symmetry was looked for, except any that an order of spins or orbitals brings, so the crystal may be unstable against one.", "Through its 4 O, Ti1 shares edges with 2 Ti, and corners with 12 Ti (Ti–O–Ti 84 to 175°). Through its 5 O, Ti2 shares edges with 5 Ti, and corners with 9 Ti (Ti–O–Ti 85 to 180°). Through its 5 O, Ti3 shares edges with 6 Ti, and corners with 7 Ti (Ti–O–Ti 84 to 180°).", "Another structure of this formula, one from the Materials Project in space group P-62m, lies 6 meV per atom below the crystal. That structure has a formation energy of −2.609 eV per atom and 10.5 Å³ per atom, and is listed with 6 atoms in its primitive cell. On its own mesh of k-points, that structure's gap is zero in r²SCAN+U (a full calculation may find another magnetic order, and a gap that differs by about 1 eV). The Materials Project or the COD lists a sample in that space group.", "The relaxed crystal is itself among the listed phases, one from the Materials Project, and the Materials Project or the COD lists a sample in its space group.", "The lowest calculated mixture of competing phases rests on the fitted energy of Ti, with which that metal's compounds are usually off by 0.1 eV for each of its atoms, and seldom by over 0.3. Alloys and other metal-rich compounds of Ti are left out in r²SCAN+U, and one of them might lower the mixture.", "Occupations of the d shells' natural orbitals, out of 1 for each spin, with U = 1.4 eV on Ti: Ti1, majority 0.78, 0.51, 0.36, 0.17, 0.09 and minority 0.25, 0.18, 0.16 × 2, 0.09; Ti2, majority 0.72, 0.27, 0.21, 0.19, 0.13 and minority 0.46, 0.23, 0.18, 0.12, 0.10; Ti3, majority 0.80, 0.56, 0.23, 0.19, 0.11 and minority 0.21, 0.17, 0.16, 0.11, 0.10.", "The electrons with a U may settle in several states, and this is the lowest that a search found in this cell."]}, "run_times": {"relaxation_and_ground_state": ["r²SCAN+U single point, 3 runs (10 atoms, 96 k-points, spin-polarised): 4 to 12 s each on one H100 GPU, summing to 23 s.", "r²SCAN+U single point, 4 runs (10 atoms, spin-polarised): from 57 s to 4.5 min (both of those: 240 k-points, light settings) on 4 vCPUs, summing to 11 min.", "r²SCAN+U single point, 3 runs (20 atoms, spin-polarised, light settings): from 25 s (144 k-points) to 2.4 min (120 k-points) on 16 vCPUs (AMD EPYC), summing to 3.2 min.", "r²SCAN+U search for the lowest filling of the orbitals, 3 runs (spin-polarised, light settings): from 9 s (20 atoms, 15 k-points) to 77 s (10 atoms, 30 k-points) on 4 vCPUs, summing to 98 s.", "r²SCAN+U single point, 24 runs (spin-polarised): from 7 s (10 atoms, 96 k-points) to 41 s (20 atoms, 480 k-points) on 16 vCPUs, summing to 6.0 min.", "r²SCAN+U single point, 9 runs (light settings): from 8 s (10 atoms, 240 k-points) to 24 s (10 atoms, 240 k-points, spin-polarised) on 4 vCPUs (AMD EPYC), summing to 2.2 min.", "r²SCAN+U relaxation (10 atoms, 405 k-points, spin-polarised, 9 steps): 80 s on 4 vCPUs (Intel Xeon Platinum 8488C).", "r²SCAN+U relaxation, 7 runs (spin-polarised): from 8 s (10 atoms, 162 k-points, 6 steps) to 60 s (20 atoms, 189 k-points, 8 steps) on 16 vCPUs (AMD EPYC), summing to 4.0 min.", "r²SCAN+U single point with band energies, 2 runs (20 atoms, 480 k-points, spin-polarised): 30 s (bands at 33 k-points) and 45 s (bands at 319 k-points) on 16 vCPUs (AMD EPYC).", "Together these used 5.0 vCPU-hours and 23 s of an H100."]}}